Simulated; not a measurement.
{"material": "amorphous Ca₀.₆La₀.₄O₁.₂ on 4H-SiC", "family": "amorphous insulators on GaN and silicon carbide", "design": {"channel": "4H-SiC", "host": "Ca", "guest": "La", "share": 0.4, "nitrogen": 0}, "what": "one cell of amorphous Ca₀.₆La₀.₄O₁.₂", "formula": "Ca27La18O54", "method": "Quenched from the melt with the learned potential PET-MAD, which also gave the vibrations, and relaxed with its cell in r²SCAN (our DFT code). The gap with vibrations is from one snapshot, so its difference from the gap at rest is noisy. A gap is at Γ. It passes over one filled level for every 20 anions, and up to as many empty ones that are spread over fewer than ten atoms. The optical permittivity is from r²SCAN in VASP.", "check_against_measurements": {"summary": "Barriers for holes were compared with 18 photoemission values from three groups, mostly of simple oxides on GaN. A change of insulator within one group's values was 0.63 eV off, against 1.03 eV for predicting no change, but among the metal oxides alone it was hardly better than predicting no change. Barriers for electrons failed the same check (1.6 eV off, no better than no change), and oxynitrides, the interface's own dipole and the other properties are unchecked.", "properties": {"barrier for holes": {"bar": "missed, with an error in a change of 0.63 eV, where 0.5 was allowed and predicting no change gives 1.03", "least_change_taken_as_resolved": "0.65 eV"}}, "failed": {"barrier for electrons": "an error in a change of 1.63 eV, against a bar of 0.50 and 1.60 for predicting no change"}}, "known_limit": "Against 12 measured cases on GaN and SiC, ten of this method's conduction edges were within about 0.8 eV, as often high as low. MgO's was about 3 eV too low, and that of an oxide of Al and Ti 1.5 eV too high. So a change in the barrier for electrons between insulators was no better than predicting none.", "caveats": ["By our own rule, a cell is partly crystallised if its cations' strongest Bragg peak is over half a perfect crystal's. Glassy ones have 0.15 to 0.4 of it, and some lie between.", "The hybrid's gaps of these glasses can miss those of real films by about 2 eV either way. Silica's is 9.9 eV against a measured 8.9 (Afanas'ev and Stesmans, 2000), and MgO's barriers on GaN are 2.3 eV for holes and 0.1 for electrons, against a measured 1.2 and 2.8 (Supardan and colleagues, 2019)."], "quench_ps": 13.8, "partly_crystallised": false, "density_g_cm3": 4.032, "optical_permittivity_zz": 3.385, "gap_ev": {"r2scan": 3.01, "hse06": 3.931, "dielectric_dependent_pbe0": 5.028, "dielectric_dependent_pbe0_with_vibrations": 4.795}, "cations": {"Ca": {"anions_around": 4.963, "median_bond_angstrom": 2.325}, "La": {"anions_around": 6.056, "median_bond_angstrom": 2.447}}, "largest_force_left_ev_angstrom": 0.042, "structure_from_learned_potential": {"lattice_angstrom": [[12.322, 0.0, 0.0], [0.0, 12.322, 0.0], [0.0, 0.0, 12.322]], "sites_fractional": [["Ca", 0.3112, 0.3486, 0.6295], ["Ca", 0.515, 0.1298, 0.4516], ["Ca", 0.8463, 0.4083, 0.3985], ["La", 0.9924, 0.815, 0.0023], ["Ca", 0.2046, 0.7901, 0.8082], ["O", 0.4821, 0.9397, 0.7203], ["O", 0.9816, 0.2736, 0.4441], ["Ca", 0.9735, 0.1434, 0.0467], ["O", 0.5828, 0.6587, 0.8572], ["O", 0.3592, 0.0743, 0.3574], ["O", 0.7351, 0.5018, 0.1138], ["O", 0.89, 0.7385, 0.8571], ["O", 0.1622, 0.2316, 0.6748], ["Ca", 0.8842, 0.3831, 0.1326], ["O", 0.58, 0.0561, 0.1955], ["O", 0.3947, 0.5052, 0.5513], ["O", 0.1114, 0.1658, 0.9332], ["O", 0.8319, 0.2442, 0.0178], ["La", 0.1878, 0.322, 0.8472], ["O", 0.5203, 0.2723, 0.3394], ["La", 0.2369, 0.9602, 0.2562], ["O", 0.9165, 0.7413, 0.1631], ["Ca", 0.9499, 0.8538, 0.7303], ["O", 0.892, 0.4824, 0.5644], ["Ca", 0.6804, 0.5149, 0.9399], ["O", 0.3205, 0.8579, 0.93], ["Ca", 0.1394, 0.52, 0.0317], ["Ca", 0.3631, 0.4514, 0.1451], ["O", 0.3429, 0.1671, 0.8728], ["O", 0.5, 0.3292, 0.0976], ["La", 0.7196, 0.6877, 0.7265], ["O", 0.5639, 0.9565, 0.4537], ["O", 0.0772, 0.9196, 0.8631], ["La", 0.5523, 0.8849, 0.2836], ["O", 0.2567, 0.389, 0.0117], ["La", 0.0681, 0.673, 0.2565], ["Ca", 0.1039, 0.0742, 0.753], ["La", 0.1131, 0.3901, 0.3346], ["O", 0.2775, 0.33, 0.2498], ["O", 0.0785, 0.7306, 0.658], ["Ca", 0.7315, 0.1495, 0.1446], ["O", 0.1354, 0.5757, 0.4207], ["O", 0.3978, 0.2001, 0.5696], ["La", 0.9564, 0.6459, 0.5206], ["Ca", 0.5872, 0.6026, 0.4739], ["Ca", 0.7483, 0.4071, 0.6795], ["Ca", 0.1927, 0.2466, 0.1066], ["O", 0.273, 0.0844, 0.1265], ["Ca", 0.9337, 0.1637, 0.3092], ["O", 0.845, 0.7702, 0.6021], ["O", 0.954, 0.5112, 0.271], ["Ca", 0.3851, 0.0873, 0.7167], ["O", 0.2668, 0.7772, 0.48], ["O", 0.8833, 0.0424, 0.1645], ["O", 0.8205, 0.4994, 0.8176], ["O", 0.3523, 0.7071, 0.7176], ["O", 0.1279, 0.8369, 0.1463], ["Ca", 0.7228, 0.8744, 0.5005], ["Ca", 0.3891, 0.3816, 0.4024], ["La", 0.2348, 0.6092, 0.5927], ["O", 0.2172, 0.3397, 0.475], ["O", 0.3548, 0.4038, 0.7932], ["O", 0.7273, 0.8069, 0.3187], ["O", 0.9938, 0.9992, 0.6337], ["O", 0.8808, 0.2659, 0.6928], ["Ca", 0.4665, 0.8083, 0.8376], ["La", 0.9936, 0.5756, 0.8101], ["Ca", 0.2529, 0.0309, 0.9554], ["La", 0.8859, 0.9021, 0.2899], ["O", 0.609, 0.761, 0.5987], ["O", 0.3682, 0.8198, 0.218], ["O", 0.1169, 0.6779, 0.9416], ["La", 0.4813, 0.5324, 0.7406], ["O", 0.4927, 0.7411, 0.3992], ["O", 0.0324, 0.2677, 0.1854], ["O", 0.1104, 0.0264, 0.3838], ["O", 0.4564, 0.5142, 0.2942], ["O", 0.2368, 0.0018, 0.628], ["Ca", 0.7847, 0.6323, 0.234], ["Ca", 0.8983, 0.1307, 0.5621], ["Ca", 0.8806, 0.3226, 0.8661], ["La", 0.4437, 0.8456, 0.5664], ["O", 0.7104, 0.5234, 0.364], ["O", 0.642, 0.5412, 0.6367], ["O", 0.2358, 0.5984, 0.1679], ["O", 0.8366, 0.025, 0.4238], ["O", 0.0032, 0.7836, 0.3938], ["O", 0.7869, 0.2875, 0.2621], ["Ca", 0.4572, 0.3084, 0.9136], ["Ca", 0.2731, 0.7574, 0.0695], ["O", 0.1263, 0.4842, 0.6988], ["Ca", 0.0278, 0.3522, 0.6074], ["La", 0.3446, 0.6675, 0.3336], ["La", 0.6202, 0.4065, 0.2392], ["La", 0.2264, 0.1477, 0.4916], ["La", 0.4361, 0.1741, 0.1988], ["La", 0.1155, 0.8911, 0.5228], ["O", 0.0233, 0.4268, 0.928], ["O", 0.5932, 0.4011, 0.8296]]}, "structure_after_r2scan": {"lattice_angstrom": [[11.91, 0.923, 0.341], [0.923, 12.208, -0.253], [0.341, -0.253, 12.686]], "sites_fractional": [["Ca", 0.3242, 0.3539, 0.6231], ["Ca", 0.5896, 0.126, 0.4306], ["Ca", 0.824, 0.4624, 0.4814], ["La", 0.9439, 0.8053, 0.0092], ["Ca", 0.1784, 0.7929, 0.8261], ["O", 0.3967, 0.9467, 0.7493], ["O", 0.9584, 0.31, 0.4593], ["Ca", 0.9976, 0.0649, 0.9915], ["O", 0.5849, 0.6442, 0.8526], ["O", 0.3639, 0.0459, 0.3153], ["O", 0.735, 0.4973, 0.1233], ["O", 0.862, 0.7398, 0.8514], ["O", 0.2108, 0.2251, 0.6759], ["Ca", 0.8903, 0.363, 0.1057], ["O", 0.619, 0.0349, 0.242], ["O", 0.4064, 0.4983, 0.5524], ["O", 0.1209, 0.1569, 0.8949], ["O", 0.8672, 0.2163, 0.9935], ["La", 0.2216, 0.3241, 0.849], ["O", 0.5279, 0.2627, 0.327], ["La", 0.2159, 0.9811, 0.2201], ["O", 0.947, 0.6557, 0.1341], ["Ca", 0.9211, 0.869, 0.7358], ["O", 0.9167, 0.5384, 0.6175], ["Ca", 0.6863, 0.517, 0.9522], ["O", 0.3029, 0.8494, 0.9406], ["Ca", 0.1197, 0.5351, 0.0445], ["Ca", 0.3653, 0.4437, 0.1518], ["O", 0.3839, 0.1761, 0.8624], ["O", 0.5388, 0.2912, 0.0947], ["La", 0.7342, 0.6575, 0.7207], ["O", 0.5371, 0.956, 0.4796], ["O", 0.0177, 0.919, 0.8784], ["La", 0.5162, 0.8862, 0.3035], ["O", 0.2809, 0.3885, 0.0141], ["La", 0.056, 0.7024, 0.2609], ["Ca", 0.104, 0.0956, 0.7206], ["La", 0.1007, 0.4181, 0.3489], ["O", 0.2874, 0.3215, 0.2497], ["O", 0.0663, 0.7306, 0.6795], ["Ca", 0.7387, 0.1514, 0.0988], ["O", 0.1607, 0.5932, 0.4139], ["O", 0.4276, 0.2046, 0.5364], ["La", 0.9654, 0.6805, 0.519], ["Ca", 0.5585, 0.5801, 0.4891], ["Ca", 0.76, 0.3701, 0.7286], ["Ca", 0.1913, 0.2655, 0.1049], ["O", 0.2801, 0.0929, 0.1001], ["Ca", 0.9384, 0.2038, 0.3155], ["O", 0.8139, 0.7859, 0.6123], ["O", 0.9327, 0.5691, 0.3686], ["Ca", 0.3961, 0.1127, 0.6937], ["O", 0.2505, 0.7758, 0.499], ["O", 0.8658, 0.9877, 0.1061], ["O", 0.8356, 0.48, 0.8341], ["O", 0.3399, 0.6999, 0.7219], ["O", 0.0986, 0.8466, 0.1491], ["Ca", 0.6744, 0.8167, 0.5005], ["Ca", 0.3864, 0.3784, 0.4013], ["La", 0.2316, 0.6146, 0.6028], ["O", 0.2074, 0.3483, 0.4819], ["O", 0.3856, 0.3944, 0.781], ["O", 0.7185, 0.8049, 0.3163], ["O", 0.9838, 0.0026, 0.6283], ["O", 0.9339, 0.25, 0.6969], ["Ca", 0.4506, 0.7924, 0.8294], ["La", 0.9969, 0.5729, 0.8096], ["Ca", 0.3011, 0.0367, 0.9226], ["La", 0.8147, 0.9529, 0.2873], ["O", 0.5781, 0.7263, 0.6219], ["O", 0.3463, 0.8175, 0.2203], ["O", 0.1091, 0.6769, 0.9391], ["La", 0.4949, 0.522, 0.7379], ["O", 0.4838, 0.7406, 0.4128], ["O", 0.0362, 0.3153, 0.2085], ["O", 0.1008, 0.0683, 0.3722], ["O", 0.4461, 0.5062, 0.2976], ["O", 0.2401, 0.009, 0.5751], ["Ca", 0.7877, 0.6194, 0.253], ["Ca", 0.8994, 0.1513, 0.5498], ["Ca", 0.9496, 0.2967, 0.8694], ["La", 0.4004, 0.8495, 0.5816], ["O", 0.6962, 0.516, 0.3687], ["O", 0.673, 0.4887, 0.6211], ["O", 0.2304, 0.6013, 0.1714], ["O", 0.7977, 0.0967, 0.4172], ["O", 0.9701, 0.8331, 0.3886], ["O", 0.7955, 0.2628, 0.2168], ["Ca", 0.48, 0.3079, 0.9204], ["Ca", 0.2585, 0.7502, 0.0703], ["O", 0.152, 0.4703, 0.709], ["Ca", 0.0537, 0.3576, 0.6104], ["La", 0.3323, 0.6712, 0.3368], ["La", 0.6338, 0.3964, 0.2448], ["La", 0.2654, 0.1481, 0.4644], ["La", 0.4519, 0.1662, 0.1974], ["La", 0.0991, 0.9208, 0.4923], ["O", 0.045, 0.4195, 0.9426], ["O", 0.6129, 0.3972, 0.8453]]}, "run_times": ["r²SCAN and HSE06 on the channel's crystal in our DFT code (8 atoms): 8 s on 16 vCPUs (Intel Xeon).", "melt, quench and vibrations of the glass with PET-MAD, 6 runs (99 atoms): 1,885 to 1,964 s each on 4 vCPUs (AMD EPYC).", "r²SCAN relaxation of the glass in our DFT code, 6 runs (99 atoms): 185 to 927 s each on 16 vCPUs (AMD EPYC, Intel Xeon).", "levels of the glass in our DFT code, once with HSE06 and twice with dielectric-dependent PBE0, 6 runs (99 atoms): 221 to 698 s each on 16 vCPUs (AMD EPYC).", "melt and quench of the insulator on the channel with PET-MAD, 10 runs (279 atoms): 1,130 to 1,645 s each on 16 vCPUs (AMD EPYC, Intel Xeon).", "r²SCAN relaxation of the stack in our DFT code, 10 runs (375 atoms): 328 to 1,493 s each on 16 vCPUs (Intel Xeon)."]}